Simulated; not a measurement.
{"film": "amorphous In–Zn oxide (In:Zn = 1:3)", "defect": "one F in place of an O", "series": "F atoms in place of O in amorphous In–Zn oxide (In:Zn = 1:3), from site to site", "method": "Plane-wave PAW DFT in our DFT code, at the one k-point (¼, ¼, ¼) and at the film's own fixed lattice. r²SCAN found the structures, with the middle of a smooth cutoff at 330 eV in the searches and then at 540 eV. HSE06, DD-PBE0 and HISS are single points at those structures, at 510 eV. DD-PBE0 has 1/ε∞ = 0.252 of exact exchange, by the film's calculated ε∞, and HISS is a double range-separated hybrid. An even number of electrons was relaxed without spin, and then tested for a lower magnetic state in r²SCAN, but not in the hybrids. \"HSE06, relaxed\" is no single point, but has each structure converged again in HSE06. At each charge DFT relaxed starting structures about the site. Where a first round of those gave a form of the wanted sort, with an even number of electrons, a learned potential proposed more. The lowest form of that sort was taken, which needn't be the lowest in the cell. Where hops were searched, it then settled, step by step, into any lower minimum that it reaches with its charge kept, either over less than 0.2 eV or, if that minimum is no hop away, by a way no higher than its lowest hop. The film wasn't annealed about it. At +1 it's the ion F⁻ at the chosen O's site, or within 2.5 Å of it. At −1, r²SCAN searched for a form that traps two further electrons on metals, of which one lies within 4.2 Å of that site or of the ion. Where there is none, or the level (+1/−1) lies over the conduction edge, it's a shallow donor as far as this search shows, and any such trap is at most metastable. Its starts had the ion at or beside its site, so that form and level are for an ion that has had no time to diffuse away. Parting into a neutral vacancy and a distant ion is often lower, and is estimated apart, where both were calculated. That adds the vacancy's formation energy to that of the added ion that is its cell's lowest in r²SCAN, with no interaction or barrier. Charge 0 wasn't searched, since all three traps of one electron that we tested gave it to the band in a larger cell. A formation energy has the Fermi level at the same method's conduction edge, counts F from ½F₂ and O from ½O₂ at rest, and has Kumagai and Oba's correction for a charge's images. A level (q/q′) is the Fermi level at which those charges' lowest forms tie. Unless they say otherwise, levels are counted from the same method's conduction edge in the perfect cell, with its atoms at rest, so a positive one is in the band. The valence edge is that cell's highest filled level, and a level under it means that the holes would rather be in the band. Two charges' forms may lie at different places, and what is calculated from both then includes the energy of that move. The edges are from a 2×2×2 mesh through Γ. Electrons that spread over more than a quarter of the atoms are the band's, and give no value. Atoms' charges and spins, lengths and harmonic wavenumbers are r²SCAN's, the last with all but the defect's own atoms held. A free energy adds the ideal gases, those atoms' modes and an O₂'s spin states, less the chosen O's three modes for each O of the film that those atoms include or replace, and no other change in the film's vibrations or edges. To see whether the glass itself had relaxed, each of r²SCAN's forms was undone and relaxed, which can miss a gain. A form one hop away wasn't, and may include one. It's the end of a hop that was recorded, and others may end lower. In, Ga and Zn count as bonded to O, F or N within 2.65, 2.35 and 2.5 Å, and to Cl within 0.35 more. Two anions are bonded within 2.1 Å, or 2.3 with Cl. A metal's count of O leaves out an added O₂. Its bond to O is broken or made if it passes that length by 0.15 Å on both sides. Coordinates are in Å from the middle of the defect's anions, or from the O that has most of a lone hole, as are a form's distances to the chosen site and to other forms. The film's change leaves out any atom that is added or taken out, with its bonds.", "film's_making": "The film is modelled by 7 cubic, periodic and stoichiometric cells of 153 atoms, with no surface and no hydrogen of their own. A learned potential cooled each from a melt, at 30 K/ps from 1,900 to 700 K, at no pressure. Most compositions were cooled more slowly, but those like this one then tend to crystallise. 3 more of this film's cells were dropped for beginning to crystallise. r²SCAN relaxed the cells to zero pressure, though a cube keeps a shear stress of about 1 GPa, and aged them: it put a vacancy (neutral, and +2) or a proton at each O, or a hydride beside each metal atom, relaxed, undid that and relaxed again, and kept any form that was over 0.04 eV lower with no O–O or metal–metal bond. A wider search can still find lower ones. A sputtered or ALD film isn't made so, and its structure may differ.", "known_errors": "At 30 sites of ten such defects in three compositions, r²SCAN's search was repeated with up to twice the starts and other random shakes. Of their 55 forms, 51 kept their energy within 0.05 eV. The other four differed by 0.3 to 0.5 eV (20 to 35% of r²SCAN's mean gap), two each way, so a search can miss a lower form. The two that fell were among the five traps beside F or Cl, so the level (+1/−1) may well be too high, there by 0.15 eV. In cells four times as large, relaxed again in r²SCAN at the lower cutoff and with no new search, 55 formation energies moved by 0.13 eV, and 39 levels by 0.12 (root mean squares; both about 9% of that gap). Those of charged added O, of two holes and of two trapped electrons moved by up to 0.5. At the same structures, 16 r²SCAN levels differed in VASP by 0.04 eV, and 47 formation energies by 0.08 (root mean squares; 3 and 6% of that gap). From each method's conduction edge, 27 two-electron levels of added O, and of N, F or Cl in an O's place, lay on average 0.60 eV higher in r²SCAN than in the RPA with G₀W₀'s edge, and 0.42 higher in HSE06 (20 and 14% of G₀W₀'s gap). DD-PBE0's and HISS's differed from the RPA's by 2 and 4% of it (root mean squares).", "lab_check": "No energy or level of this defect in an amorphous film was compared with a measurement, so those and their trends with composition are unchecked. In crystals, the enthalpies of making ZnF₂ and GaF₃ from their metals' oxides and F₂, with O₂ given off, were compared with measured ones, at 298 K and with r²SCAN's harmonic modes. HSE06's were 2.5% off (0.05 eV for each F; a root mean square), within our bar of 0.2 eV, r²SCAN's and DD-PBE0's 3%, and HISS's 6%. In crystalline In₂O₃ and ZnO, r²SCAN's search found no form that traps further electrons. That agrees with measured films of In₂O₃ and (Mg,Zn)O, in which F is a shallow donor, though most of their F gives no carrier. HSE06's gap of amorphous InGaZnO₄ is 21% under measured ones, and DD-PBE0's and HISS's are 8 to 9% over.", "cell": {"atoms": "In18 Zn54 O81", "side_Å": 12.39, "film's_density_g/cm³": 6.03}, "site": "cell 3, site 134 (InZn3), an O that was chosen at random, apart from its cell's others", "that_O_in_the_perfect_film": {"its_metals_(and_how_many_O_each_has)": "Zn at 1.95 Å (3 O), Zn at 1.99 Å (4 O), Zn at 2.04 Å (4 O), In at 2.08 Å (5 O)", "Bader_charge_e": -1.26, "electron's_potential_energy_over_the_mean_at_O_eV": -0.23, "atoms_within_3.5_Å_of_it_xyz": "O 0.00 0.00 0.00; Zn 1.76 -0.27 0.79; Zn 0.49 1.48 -1.25; Zn 0.13 -1.39 -1.48; In -1.41 0.25 1.51; O 1.08 0.01 -2.40; O -1.05 -2.05 1.42; O 1.40 2.44 0.29; O -2.71 1.36 0.19; O -0.33 1.67 2.71; Zn 0.52 -3.04 0.88; O 1.76 -0.13 2.69; O 1.49 -2.72 -0.89; Zn 1.52 1.90 2.14; O 3.28 -0.16 -0.36; O -1.27 -2.65 -1.68"}, "cell's_gap_eV": {"r²SCAN": 0.96, "HSE06": 2.08, "DD-PBE0": 2.78, "HISS": 2.95, "HSE06, relaxed": 2.13}, "calculated_static_permittivity_in_the_correction": 13.3, "charges": [{"charge": "+1", "starting_structures": "25", "it_is": "a fluoride ion", "its_anions": [{"atom": "F", "its_metals_(and_how_many_O_each_has)": "Zn at 2.09 Å (3 O), Zn at 2.11 Å (3 O), In at 2.16 Å (4 O)", "Bader_charge_e": -0.8}], "from_the_chosen_site_Å": 0.73, "film's_change": {"furthest_move": "Zn by 2.05 Å", "move_over_0.5_Å": "3 Zn, 6 O and 2 In", "bonds_broken": "3 In–O and 4 Zn–O", "bonds_made": "2 In–O and 2 Zn–O"}, "atoms_within_3.5_Å_xyz": "F 0.00 0.00 0.00; Zn 1.17 1.38 -1.06; Zn 0.73 -1.57 -1.20; In -0.99 0.08 1.92; O 1.72 -0.16 -2.01; O -2.29 1.26 0.66; O -0.49 -2.07 1.77; O 1.78 2.31 0.49; O -0.67 -2.81 -1.32; Zn -3.06 0.09 -0.99; Zn 1.82 1.62 2.23; Zn -1.80 -2.79 0.35; O 0.03 1.54 2.99", "its_own_atoms'_wavenumbers_cm⁻¹": [402, 265, 134], "formation_energy_eV": {"r²SCAN": -1.69, "HSE06": -1.62, "DD-PBE0": -1.32, "HISS": -1.59, "HSE06, relaxed": -1.59}, "of_which_the_images'_correction_in_r²SCAN_eV": 0.08, "to_add_for_a_free_energy_eV": {"against": "1 bar of F₂ and 0.2 bar of O₂"}}, {"charge": "−1", "starting_structures": "44, of which 34 shared their charge with a band, or had no bond to hold it", "it_is": "a fluoride ion, with two electrons trapped near it", "its_anions": [{"atom": "F", "its_metals_(and_how_many_O_each_has)": "Zn at 2.06 Å (3 O), Zn at 2.09 Å (4 O), Zn at 2.18 Å (3 O)", "Bader_charge_e": -0.81}], "trapped_electrons": {"of_the_highest_filled_level": "Zn with 2 O has 16% (and gains 0.48 e), In with 4 O has 14% (and gains 0.46 e)", "closest_of_those_metals": "Zn–In at 2.84 Å, against 3.30 in the perfect film"}, "from_the_chosen_site_Å": 2.04, "film's_change": {"furthest_move": "Zn by 0.30 Å"}, "atoms_within_3.5_Å_xyz": "F 0.00 0.00 0.00; Zn 1.64 1.22 0.23; Zn -0.68 0.46 -1.92; Zn 1.36 -1.70 -0.05; O 2.42 -0.26 -0.75; Zn -2.59 0.00 0.24; O -1.48 1.18 1.85; O -1.93 1.71 -0.90; O -2.20 -0.86 -1.55; O -0.04 -2.95 -0.15; In 0.00 0.05 2.99; Zn -1.32 2.69 0.63; O 0.11 -1.33 -2.86; O 1.04 1.39 -2.70; Zn -1.07 -2.47 -1.75; Zn 1.83 -0.44 -2.73; O 1.32 3.03 -0.44; O -2.63 -1.64 1.47; Zn -1.16 -2.87 1.54", "its_own_atoms'_wavenumbers_cm⁻¹": [337, 259, 228], "trapped_electrons'_Kohn–Sham_level_from_the_conduction_edge_eV": {"r²SCAN": 0.12, "HSE06": -0.37, "DD-PBE0": -1.02, "HISS": -0.74, "HSE06, relaxed": -0.52}, "formation_energy_eV": {"r²SCAN": 0.52, "HSE06": 0.35, "DD-PBE0": 0.05, "HISS": 0.23, "HSE06, relaxed": 0.31}, "of_which_the_images'_correction_in_r²SCAN_eV": 0.09, "to_add_for_a_free_energy_eV": {"against": "1 bar of F₂ and 0.2 bar of O₂", "100 °C": -0.07}}], "between_the_charges'_forms_in_r²SCAN_Å": {"+1 and −1": 1.4}, "levels_from_the_conduction_edge_eV": {"(+1/−1)": {"r²SCAN": 1.1, "HSE06": 0.98, "DD-PBE0": 0.69, "HISS": 0.91, "HSE06, relaxed": 0.95}}, "stablest_of_these_charges_at_the_conduction_edge,_before_any_hop": {"r²SCAN": "+1", "HSE06": "+1", "DD-PBE0": "+1", "HISS": "+1", "HSE06, relaxed": "+1"}, "those_methods_agree_on_it": true, "notes": ["At charge +1, this is the form into which it settled while its hops were searched, 0.53 eV under the first search's lowest in r²SCAN. ", "At charge −1 the ion lies 2.0 Å from its site, so that form may be better seen as an added ion near a neutral vacancy.", "At charge +1, the film doesn't go back once the defect is undone, but in r²SCAN stays 0.17 eV over where it began.", "At charge −1, in r²SCAN, the highest filled level lies over the conduction edge or within 0.3 eV of it, so in a larger cell the band may take its electrons.", "In r²SCAN, HSE06, DD-PBE0, HISS and relaxed HSE06 it's a shallow donor here, unless the ion can leave its site behind, and this form at −1 is at most metastable."], "note_on_the_runs": "A run of rough relaxations has up to four, with the time of all and the steps of the longest.", "run_times": ["rough r²SCAN relaxations of a search, in our DFT code, 30 runs (153 atoms): 135 to 1,457 s each on 4 vCPUs (AMD EPYC, Intel Xeon).", "relaxations with a learned potential, and not DFT (153 atoms): 6 s on one shared H100.", "r²SCAN relaxation and single point, in our DFT code, 4 runs (153 atoms): 157 to 209 s each on 8 vCPUs (AMD EPYC).", "single points in HSE06, DD-PBE0, HISS, with the search for lower states, in our DFT code, 2 runs (153 atoms): 556 to 717 s each on 16 vCPUs (AMD EPYC).", "HSE06 relaxation and single point, in our DFT code, 2 runs (153 atoms): 377 to 474 s each on 16 vCPUs (AMD EPYC).", "r²SCAN force constants by finite differences, in our DFT code, 4 runs (153 atoms): 158 to 211 s each on 8 vCPUs (AMD EPYC, Intel Xeon).", "the molecule F₂ in each method, with its modes, in our DFT code (2 atoms): 129 s on 8 vCPUs (AMD EPYC).", "the molecule O₂ in each method, in our DFT code (2 atoms): 72 s on one H200.", "single points in HSE06, DD-PBE0, HISS, with the search for lower states, in our DFT code (153 atoms): 38 s on one H100.", "HSE06 relaxation and single point, in our DFT code (153 atoms): 20 s on one H100.", "rough r²SCAN relaxations of a search, in our DFT code (153 atoms): 44 s on 8 vCPUs (AMD EPYC).", "r²SCAN relaxation and single point, in our DFT code (153 atoms): 11 s on one H200.", "single points in HSE06, DD-PBE0, HISS, with the search for lower states, in our DFT code (153 atoms): 33 s on one H200.", "HSE06 relaxation and single point, in our DFT code (153 atoms): 17 s on one H200.", "single points in r²SCAN, HSE06, DD-PBE0, HISS, with the search for lower states, in our DFT code (153 atoms): 92 s on one H200.", "single points in HSE06, with the search for lower states, in our DFT code (153 atoms): 29 s on one H200."]}